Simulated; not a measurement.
{"formula": "Ca2Fe22O33", "space_group": "P1", "property": "magnetic ordering temperature, exchange couplings and magnons", "method": {"name": "r²SCAN linear response, with a classical Monte Carlo", "program": "The DFT code and UppASD 6.0.2", "known_error": "On insulators it came within a fifth of the measured ordering temperature for 10 of 16 in our first test, but within a quarter for only 3 of 11 in a second, where it gave 0.5 to 5 times the measured one."}, "notes": ["The spins are turned slightly, with all the electrons free to relax, and the energy is mapped on E = −Σ J e·e over pairs of unit vectors, so a positive J favours parallel spins.", "The response is on a k-mesh of 60 points, with 582 empty bands and a smearing of 0.1 eV.", "The response leaves out the U with which the crystal was relaxed.", "The Curie–Weiss temperature is much rougher than an ordering temperature, and can have the wrong sign where couplings compete.", "An element's sites are numbered as they come in the structure.", "The remaining notes are on the crystal's structure and ground state.", "In our tests on oxides, the gap in r²SCAN with a U missed measured ones by 0.5 eV on average, and was about as often too wide as too narrow.", "r²SCAN+U can choose the wrong magnetic order, or give one to a crystal that really has none.", "With a U, an order of the d orbitals can distort a crystal far more than it really does."], "caution": "The crystal's structure or ground state is in some doubt; see the notes after the results.", "structure": {"cell": {"a": 5.932, "b": 5.941, "c": 20.951, "alpha": 82.11, "beta": 82.01, "gamma": 60.18}, "sites": [["Ca", "1a", 0, 0, 0], ["Ca", "1a", 0.0928, 0.0908, 0.7069], ["Fe", "1a", 0.0464, 0.045, 0.3534], ["Fe", "1a", 0.0462, 0.5451, 0.3534], ["Fe", "1a", 0.0471, 0.3648, 0.8533], ["Fe", "1a", 0.1363, 0.6126, 0.591], ["Fe", "1a", 0.1624, 0.155, 0.5034], ["Fe", "1a", 0.2534, 0.2545, 0.2353], ["Fe", "1a", 0.342, 0.3434, 0.9673], ["Fe", "1a", 0.3865, 0.7022, 0.8534], ["Fe", "1a", 0.4226, 0.4248, 0.7117], ["Fe", "1a", 0.4493, 0.474, 0.117], ["Fe", "1a", 0.4751, 0.9578, 0.1156], ["Fe", "1a", 0.5148, 0.5186, 0.44], ["Fe", "1a", 0.5463, 0.0453, 0.3534], ["Fe", "1a", 0.5779, 0.5716, 0.2668], ["Fe", "1a", 0.6209, 0.6383, 0.59], ["Fe", "1a", 0.6416, 0.1319, 0.591], ["Fe", "1a", 0.6699, 0.6643, 0.9951], ["Fe", "1a", 0.7089, 0.0416, 0.8536], ["Fe", "1a", 0.7515, 0.7466, 0.7395], ["Fe", "1a", 0.8394, 0.8353, 0.4716], ["Fe", "1a", 0.9301, 0.9352, 0.2035], ["Fe", "1a", 0.9567, 0.4532, 0.1158], ["O", "1a", 0.0054, 0.407, 0.9521], ["O", "1a", 0.0472, 0.0232, 0.8529], ["O", "1a", 0.0868, 0.4587, 0.7546], ["O", "1a", 0.1098, 0.6006, 0.1727], ["O", "1a", 0.1185, 0.1164, 0.174], ["O", "1a", 0.1844, 0.7017, 0.408], ["O", "1a", 0.1993, 0.1789, 0.4105], ["O", "1a", 0.2834, 0.7446, 0.6435], ["O", "1a", 0.311, 0.312, 0.0636], ["O", "1a", 0.3122, 0.2786, 0.6435], ["O", "1a", 0.3446, 0.8094, 0.0634], ["O", "1a", 0.3935, 0.3715, 0.8621], ["O", "1a", 0.3939, 0.9064, 0.2992], ["O", "1a", 0.4025, 0.6401, 0.9503], ["O", "1a", 0.4032, 0.3804, 0.2953], ["O", "1a", 0.4559, 0.685, 0.7566], ["O", "1a", 0.4848, 0.4805, 0.532], ["O", "1a", 0.4948, 0.9774, 0.5349], ["O", "1a", 0.5976, 0.1184, 0.1719], ["O", "1a", 0.6079, 0.6099, 0.1748], ["O", "1a", 0.6355, 0.0072, 0.9506], ["O", "1a", 0.689, 0.7101, 0.4115], ["O", "1a", 0.6914, 0.0838, 0.7564], ["O", "1a", 0.6989, 0.1838, 0.4077], ["O", "1a", 0.7025, 0.7267, 0.8451], ["O", "1a", 0.7475, 0.3093, 0.6437], ["O", "1a", 0.7796, 0.3452, 0.0636], ["O", "1a", 0.7815, 0.7786, 0.6433], ["O", "1a", 0.8102, 0.7813, 0.0628], ["O", "1a", 0.8932, 0.9115, 0.2963], ["O", "1a", 0.9082, 0.3882, 0.2988], ["O", "1a", 0.9765, 0.4898, 0.5342], ["O", "1a", 0.9791, 0.9687, 0.5328]], "relaxed_in": "r²SCAN+U (U = 2.5 eV on Fe)", "starting_structure": "a measured one from the Crystallography Open Database"}, "values": {"curie_temperature_K": null}, "ground_state": {"method": "r²SCAN+U", "program": "dft", "energy_above_hull_meV_per_atom": 18, "magnetic_order": "ferrimagnetic"}, "notes_on_the_results": {"notes": ["Since this calculation closes the gap, none of the figures below is given as a value.", "In this calculation it is a metal, although the ground state has a gap, so what follows are a metal's couplings and may be far from the insulator's. Its spins are Fe21 4.09, Fe5 4.09, Fe20 3.96, Fe6 3.96, Fe19 4.30, Fe7 4.29, Fe17 4.42, Fe9 4.41, Fe14 4.09, Fe12 4.09, Fe18 4.28, Fe8 4.28, Fe3 3.95, Fe2 3.96, Fe1 4.10, Fe13 4.08, Fe10 4.38, Fe22 4.41, Fe11 4.40, Fe16 4.41, Fe4 4.40 and Fe15 4.38 μB, as the DFT code shares out the whole cell's spin among its atoms, which gives them much of what they induce around them. The moments on O28 (0.17 μB), O9 (0.17 μB), O25 (0.11 μB), O12 (0.11 μB), O29 (0.38 μB), O11 (0.37 μB), O27 (0.38 μB), O8 (0.38 μB), O26 (0.38 μB), O10 (0.38 μB), O14 (0.14 μB), O1 (0.11 μB), O3 (0.11 μB) and O16 (0.14 μB) count as induced, and not as spins. Its k-mesh is coarser than usual, since the response on the usual one is too large for what a run is given here, so the couplings are less well converged.", "The chief couplings in meV, each with the first atom's number of such neighbours and how their spins lie: Fe16–Fe4 −13.6 (1 at 2.94 Å, parallel); Fe22–Fe11 −11.4 (1 at 2.94 Å, parallel); Fe10–Fe22 −17.3 (1 at 2.95 Å, parallel); Fe16–Fe15 −16.9 (1 at 2.95 Å, parallel); Fe10–Fe11 −16.9 (1 at 2.95 Å, parallel); Fe4–Fe15 −13.9 (1 at 2.95 Å, parallel); Fe1–Fe13 +23.0 (2 at 2.97 Å, parallel); Fe2–Fe13 +33.6 (2 at 2.98 Å, parallel); Fe18–Fe3 −22.7 (2 at 3.40 Å, opposed); Fe18–Fe8 −54.6 (2 at 3.40 Å, opposed); Fe21–Fe11 −44.4 (1 at 3.41 Å, opposed); Fe5–Fe15 −42.9 (1 at 3.41 Å, opposed); Fe5–Fe4 −42.6 (1 at 3.41 Å, opposed); Fe21–Fe10 −41.4 (1 at 3.42 Å, opposed); Fe20–Fe12 −39.9 (1 at 3.46 Å, opposed); Fe6–Fe14 −39.7 (1 at 3.46 Å, opposed); Fe7–Fe17 −45.2 (2 at 3.47 Å, opposed); Fe12–Fe13 −37.9 (2 at 3.47 Å, opposed); Fe14–Fe13 −37.8 (2 at 3.47 Å, opposed); Fe21–Fe6 −37.9 (1 at 3.47 Å, opposed); Fe5–Fe20 −37.9 (1 at 3.47 Å, opposed); Fe19–Fe9 −40.9 (2 at 3.49 Å, opposed); Fe9–Fe8 −26.9 (1 at 3.52 Å, opposed); Fe5–Fe16 −38.8 (1 at 3.53 Å, opposed); Fe21–Fe22 −37.4 (1 at 3.54 Å, opposed); Fe17–Fe8 −27.9 (1 at 3.54 Å, opposed); Fe19–Fe15 −32.8 (1 at 3.54 Å, opposed); Fe7–Fe10 −32.3 (1 at 3.54 Å, opposed). They are chosen by strength, number and nearness, and the strongest left out is Fe19–Fe9 −52.3 (1 at 3.45 Å, opposed).", "All of one atom's couplings add up to: Fe21 +378, Fe5 +378, Fe20 +255, Fe6 +254, Fe19 +235, Fe7 +239, Fe17 +157, Fe9 +162, Fe14 +390, Fe12 +391, Fe18 +210, Fe8 +156, Fe3 +65.2, Fe2 +258, Fe1 +313, Fe13 +326, Fe10 +146, Fe22 +126, Fe11 +136, Fe16 +131, Fe4 +134, Fe15 +149 meV. In such a sum each counts as positive where it favours this order. The model fades them out between 7 and 14 Å, and each sum is of the faded ones, though the chief couplings are given whole. Couplings that aren't listed change these sums markedly. In the model, parallel spins lie 218 meV per spin above this order, with the structure held.", "In the model this order is stable against every small turn, so no spiral, canting or other order lies lower.", "In a classical Monte Carlo (UppASD) it orders at 688 K, against 1110 K in mean field. Near its ordering temperature its more weakly coupled spins have lost most of their order, which loosens the ties among the rest. So that temperature is from a second Monte Carlo, on a larger sample that is shaped for the stiffness left there. It is only an estimate, and may be the temperature at which the order spreads across one of that sample's layers. The Curie–Weiss temperature is −806 K. In a ferrimagnet the Curie–Weiss temperature describes only the susceptibility far above the transition, and says little about the transition itself.", "Magnons, by UppASD's linear spin-wave theory without anisotropy: their band is 195 meV wide, and the stiffness D of ħω = Dq² is 471 meV Å², the geometric mean of three principal values that run from 260 to 670. That is an exchange stiffness A of 8.3 pJ/m. The higher magnons would be broadened by the electrons' spin flips.", "The remaining notes are on the crystal's structure and ground state.", "An atom of Fe has a shortest bond of 2.04 Å, against 2.18 in the starting structure.", "The crystal's relaxation began in space group R32 with 57 atoms in the primitive cell, and didn't keep that symmetry."]}, "run_times": {"this_property": ["r²SCAN single point (57 atoms, 30 k-points, spin-polarised, light settings): 6.2 min on 16 vCPUs (AMD EPYC).", "r²SCAN single point with exchange couplings, out of memory (57 atoms, 180 k-points, spin-polarised): 61 s on 32 vCPUs (AMD EPYC).", "r²SCAN single point with exchange couplings, out of memory (57 atoms, 84 k-points, spin-polarised): 28 s on 16 vCPUs (AMD EPYC).", "r²SCAN single point with exchange couplings (57 atoms, 60 k-points, spin-polarised): 4.8 h on 32 vCPUs (Intel Xeon).", "UppASD, classical Heisenberg Monte Carlo temperature scan with the model's ground state and spin waves (22 spins and 4,464 couplings per cell, supercells of some thousands of spins): 2.1 min on 16 vCPUs (AMD EPYC).", "UppASD, classical Heisenberg Monte Carlo temperature scan on a larger sample (a supercell of some tens of thousands of spins): 6.5 min on 16 vCPUs (AMD EPYC).", "Together these used 159 vCPU-hours."]}}